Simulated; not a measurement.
{"material": "amorphous Si₄₈H₂₉N₂₃ at 2.464 g/cm³", "nominal_atomic_percent": {"H": 29.0, "N": 23.0, "Si": 48.0}, "how_its_cells_were_made": "Learned potentials (NEPs) cooled 6 melts of about 126 atoms (starting temperature 3000 to 3500 K) at 6.8 to 27 K/ps, at the stated density. Of several coolings of each, the amorphous one of lowest energy was annealed by the learned potential PET-MAD. The amorphous ones were 6 from NEP89. VASP, in r²SCAN+rVV10 without spin, then relaxed each glass's atoms at 0 K. Springs hindered gas molecules from forming while it was hot. The density is an input. So fast a quench leaves far more dangling bonds than a real film has, and the composition may really crystallise or unmix.", "cells": 6, "density": {"method": "It's an input.", "g_per_cm3": 2.46}, "pressure": {"method": "The static pressure at that density, in r²SCAN+rVV10 by our DFT code.", "known_error": "It was within 1.5 GPa of VASP's in 19 films. It depends on the quench, and isn't a prediction of a deposited film's stress.", "gpa": 6.0}, "thermal_conductivity": {"method": "Calculated by the harmonic theory of Allen and Feldman, in r²SCAN+rVV10 without spin, by our plane-wave PAW DFT code. That relaxed each cell's atoms again at its volume, to 0.003 eV/Å, and found its force constants by perturbation theory, at 500 eV and the k-point (¼, ¼, ¼). They were interpolated to 4×4×4 wavevectors, with the long-ranged forces of the Born charges. Those forces are left out in cells 1 and 4, where the filled and empty levels at that k-point, which may be a defect's, lie within 0.5 eV, and the levels there are smeared by 0.05 eV. A mode's diffusivity sums its couplings to the others by the heat flux, and we gave that sum's delta function a Gaussian's standard deviation of 1.4 to 1.5 meV, which is four spacings of the lower half of the modes. The modes have Bose–Einstein statistics, and the structure is frozen at every temperature. Anharmonicity, the long free paths of sound waves, any electrons' heat and a film's interfaces are left out.", "known_error": "It failed its check, and can read far too low. For 17 films of silicon nitride, silicon and carbon at room temperature, it gave a median 0.7 of the measured value, and 0.4 to 1.0 for eight in ten. It told them apart no better than one constant does. Hydrogenated silicon came out at a third of the measured value, and a bulk diamond-like carbon at under a tenth. Three carbon films read 0.8 to 1.5 at room temperature, and 0.4 to 0.9 at 100 K.", "numerical_tests": "In tests on ten networks' cells, more k-points moved the value at 300 K by 1% or less, and the Born charges' forces by up to 3%. Twice the atoms raised silicon's by 11%. VASP's force constants, with our own sum, agreed within about 1% in one cell.", "cautions": ["Some of these results are doubtful; see the notes after them."], "at_300_k_w_per_m_k": 0.767, "its_standard_error_over_the_cells": 0.02, "by_cell_at_300_k_w_per_m_k": {"1": 0.806, "2": 0.802, "3": 0.753, "4": 0.685, "5": 0.767, "6": 0.786}, "thermal_diffusivity_at_300_k_mm2_per_s": 0.387, "by_temperature_w_per_m_k": {"100 K": 0.384, "150 K": 0.539, "200 K": 0.643, "250 K": 0.715, "300 K": 0.767, "400 K": 0.833, "500 K": 0.873, "600 K": 0.897}, "notes_on_the_results": {"cautions": ["In cells 1, 2, 3, 5 and 6, halving or doubling the Gaussian changes the value at 100 K by 11 to 15%."]}}, "minimum_thermal_conductivity": {"method": "Cahill and Pohl's formula, for comparison, with the speeds of sound from Voigt's averages of VASP's r²SCAN+rVV10 elastic constants. For those a learned potential proposed how the ions follow a strain.", "known_error": "For 17 films, the value at 300 K was a median 0.75 of the measured one, and 0.55 to 1.5 for eight in ten. It told them apart no better than one constant does.", "longitudinal_and_transverse_speeds_km_per_s": [7.93, 4.35], "at_300_k_w_per_m_k": 1.4, "at_high_temperature_w_per_m_k": 1.8}, "thermodynamics": {"method": "Our harmonic sums over the same r²SCAN+rVV10 modes of our DFT code, at constant volume.", "known_error": "They weren't checked against measurements. They leave out anharmonicity, expansion, the glass transition and the configurational entropy.", "heat_capacity_j_per_g_k": {"100 K": 0.248, "150 K": 0.416, "200 K": 0.566, "250 K": 0.696, "300 K": 0.804, "400 K": 0.964, "500 K": 1.07, "600 K": 1.15}, "vibrational_entropy_at_300_k_j_per_k_and_mole_of_atoms": 11.7, "zero_point_energy_mev_per_atom": 131.0}, "vibrations": {"method": "Our sums over the same harmonic r²SCAN+rVV10 modes and Allen–Feldman diffusivities of our DFT code, with the cells pooled. A participation ratio is 1 where all atoms share a mode's energy equally.", "known_error": "They weren't checked against measurements. In four cells of various glasses, VASP's wavenumbers agreed within about 5 cm⁻¹ (root mean square). So small a cell describes the lowest band poorly, and overstates a localised mode's participation ratio.", "columns": ["per cent of the modes", "their mean diffusivity in mm²/s", "per cent of the conductivity at 300 K", "their mean participation ratio at Γ", "per cent of the infrared intensity at Γ, by the Born charges of cells 2, 3, 5 and 6"], "by_wavenumber_per_cm": {"0 to 200": [13.9, 0.733, 46.5, 0.32, 0.6], "200 to 400": [21.2, 0.429, 36.3, 0.35, 2.6], "400 to 600": [19.9, 0.197, 12.1, 0.27, 8.2], "600 to 800": [13.1, 0.088, 2.4, 0.13, 19.7], "800 to 1000": [16.7, 0.114, 2.3, 0.16, 45.7], "1000 to 1200": [5.3, 0.07, 0.3, 0.08, 9.2], "1200 to 1400": [0.2, 0.0, 0.0, 0.01, 0.1], "1400 to 1600": [0.2, 0.013, 0.0, 0.01, 1.6], "1600 to 1800": [0.1, 0.042, 0.0, 0.01, 1.8], "1800 to 2000": [0.1, 0.0, 0.0, 0.01, 0.2], "2000 to 2200": [2.9, 0.005, 0.0, 0.01, 4.1], "2200 to 2400": [5.5, 0.003, 0.0, 0.01, 5.5], "2400 to 2600": [0.3, 0.0, 0.0, 0.01, 0.1], "3000 to 3200": [0.1, 0.0, 0.0, 0.01, 0.0], "3200 to 3400": [0.2, 0.0, 0.0, 0.01, 0.2], "3400 to 3600": [0.4, 0.0, 0.0, 0.01, 0.4]}}, "dielectric_response": {"method": "Perturbation theory in r²SCAN+rVV10 by our DFT code, on a shifted 2×2×2 mesh, with the ions' part from the harmonic modes at Γ. One soft mode can dominate that part in a cell, so these are medians over cells 2, 3, 5 and 6.", "known_error": "These weren't checked against measurements, and defect levels in a quenched cell's gap can inflate them. In 16 cells the electronic constant was a median 7% above that of a method in VASP, and the static one 11%.", "electronic_dielectric_constant": 8.0, "static_dielectric_constant": 11.3, "mean_born_charges_e": {"H": -0.5, "N": -2.92, "Si": 1.71}}, "run_times": ["r²SCAN+rVV10 relaxation, perturbation theory and Allen–Feldman sums in our DFT code, 2 runs (127 atoms): 778 to 788 s each on 16 vCPUs (AMD EPYC).", "r²SCAN+rVV10 relaxation, perturbation theory with a field and Allen–Feldman sums in our DFT code, 4 runs (123 to 127 atoms): 711 to 885 s each on 16 vCPUs (AMD EPYC)."]}